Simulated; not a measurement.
{"formula": "Pt2Te", "space_group": "C2/m", "property": "plasma frequency and Fermi velocity", "method": {"name": "r²SCAN", "program": "The DFT code and BoltzTraP2 26.3.1", "known_error": "In our tests on 28 metals, its plasma frequencies missed the measured ones by 13% in the median and were mostly too high, most of all in the magnets Fe and FeSn, at 1.7 and 2.6 times the measured."}, "notes": ["BoltzTraP2 interpolated the bands from 3946 irreducible k-points. The sums over the Fermi surface are at 300 K, without spin–orbit coupling. The plasma frequency is Drude's, unscreened. All electrons are taken to have one mean free path λ, which isn't calculated. Correlations that make electrons heavier are left out."], "structure": {"cell": {"a": 11.647, "b": 3.826, "c": 5.274, "beta": 99.16}, "sites": [["Pt", "4i", 0.0176, 0, 0.2576], ["Pt", "4i", 0.3181, 0, 0.672], ["Te", "4i", 0.3636, 0, 0.1945]], "relaxed_in": "r²SCAN", "starting_structure": "a calculated one from the Alexandria database"}, "values": {"plasma_frequency_eV": 5.96, "rms_fermi_velocity_1e5_m_per_s": 7.88, "resistivity_times_mean_free_path_1e-16_ohm_m2": 11.5, "lowest_plasma_frequency_eV": 5.06, "highest_plasma_frequency_eV": 7.38, "resistivity_times_mean_free_path_along_best_axis_1e-16_ohm_m2": 7.62, "resistivity_times_mean_free_path_along_worst_axis_1e-16_ohm_m2": 15.7}, "ground_state": {"method": "r²SCAN", "program": "dft", "energy_above_hull_meV_per_atom": 75, "magnetic_order": "none"}, "notes_on_the_results": {"notes": ["The plasma frequency is 7.38 eV at 2° from c, 5.16 along b and 5.06 at 2° from the normal to the bc plane, with a root mean square of 5.96. On their own k-mesh, these sums have 0.42 states per eV and atom at the Fermi level.", "The resistivity times λ is 7.62 × 10⁻¹⁶ Ω m² along c, 15.3 along b and 15.7 normal to the bc plane, with a harmonic mean of 11.5."]}, "run_times": {"this_property": ["r²SCAN single point with band energies, 9 runs (6 atoms, 420 k-points): from 8 s (bands at 189 k-points) to 16 s (bands at 1,315 k-points) on 16 vCPUs (AMD EPYC), summing to 1.9 min.", "BoltzTraP2, band interpolation and Boltzmann transport, 3 runs (6 atoms, 4 bands): from 8 s (189 irreducible k-points) to 14 s (1,318 irreducible k-points) on 4 vCPUs (AMD EPYC), summing to 32 s.", "BoltzTraP2, band interpolation and Boltzmann transport (6 atoms, 4 bands, 3,946 irreducible k-points): 39 s on 32 vCPUs (Intel Xeon).", "Together these used 53 vCPU-minutes."]}}